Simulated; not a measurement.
{"formula": "Ca3MgAg4", "space_group": "P4/mmm", "property": "plasma frequency and Fermi velocity", "method": {"name": "r²SCAN", "program": "The DFT code and BoltzTraP2 26.3.1", "known_error": "In our tests on 28 metals, its plasma frequencies missed the measured ones by 13% in the median and were mostly too high, most of all in the magnets Fe and FeSn, at 1.7 and 2.6 times the measured."}, "notes": ["BoltzTraP2 interpolated the bands from 700 irreducible k-points. The sums over the Fermi surface are at 300 K, without spin–orbit coupling. The plasma frequency is Drude's, unscreened. All electrons are taken to have one mean free path λ, which isn't calculated. Correlations that make electrons heavier are left out."], "values": {"plasma_frequency_eV": 5.32, "rms_fermi_velocity_1e5_m_per_s": 6.94, "resistivity_times_mean_free_path_1e-16_ohm_m2": 13.2, "lowest_plasma_frequency_eV": 5.29, "highest_plasma_frequency_eV": 5.38, "resistivity_times_mean_free_path_along_best_axis_1e-16_ohm_m2": 12.1, "resistivity_times_mean_free_path_along_worst_axis_1e-16_ohm_m2": 13.9}, "structure": {"cell": {"a": 5.108, "c": 7.161}, "sites": [["Ca", "1a", 0, 0, 0], ["Ca", "1b", 0, 0, 0.5], ["Ca", "1c", 0.5, 0.5, 0], ["Mg", "1d", 0.5, 0.5, 0.5], ["Ag", "4i", 0, 0.5, 0.2703]], "relaxed_in": "r²SCAN", "starting_structure": "a calculated one from the Alexandria database"}, "ground_state": {"method": "r²SCAN", "program": "dft", "energy_above_hull_meV_per_atom": 44, "magnetic_order": "none"}, "notes_on_the_results": {"notes": ["The plasma frequency is 5.29 eV in the ab plane and 5.38 along c, with a root mean square of 5.32. On their own k-mesh, these sums have 0.53 states per eV and atom at the Fermi level.", "The resistivity times λ is 13.9 × 10⁻¹⁶ Ω m² in the ab plane and 12.1 along c, with a harmonic mean of 13.2."]}, "run_times": {"this_property": ["r²SCAN single point with band energies, 2 runs (8 atoms, 256 k-points): 16 s (bands at 50 k-points) and 19 s (bands at 120 k-points) on 4 vCPUs (AMD EPYC).", "r²SCAN single point with band energies, 5 runs (8 atoms, 256 k-points): from 9 s (bands at 275 k-points) to 15 s (bands at 700 k-points) on 16 vCPUs (AMD EPYC), summing to 61 s.", "BoltzTraP2, band interpolation and Boltzmann transport, 4 runs (8 atoms, 6 bands): from 6 s (50 irreducible k-points) to 15 s (700 irreducible k-points) on 4 vCPUs (AMD EPYC), summing to 38 s.", "Together these used 21 vCPU-minutes."]}}